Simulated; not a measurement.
{"formula": "NaInSn2Br8", "space_group": "P2/m", "property": "effective masses", "method": {"name": "r²SCAN+rVV10 without spin–orbit coupling or phonons, as the bare bands' conductivity masses, averaged over each edge's carriers at 300 K", "program": "The DFT code and BoltzTraP2 26.3.1", "known_error": "In our tests against HSE06 with spin–orbit coupling, r²SCAN's mean masses were 8% off for the electrons of 12 semiconductors and 13% off for the holes of nine, which were mostly too light."}, "notes": ["A carrier's mass is the harmonic mean over directions.", "The distance to the next band is the least at one k-point, among the states within 0.1 eV of the edge.", "Coordinates of k are in the reciprocal axes of the conventional cell.", "The remaining notes are on the crystal's structure and ground state.", "The gap of a halide in r²SCAN+rVV10 is typically 25 to 35% too narrow, by our tests."], "values": {"electron_mass_mₑ": 1.5, "electron_masses_by_direction_mₑ": {"at 20° from c": 0.86, "at 20° from the normal to the bc plane": 2.2, "along b": 2.5}, "electron_density_of_states_mass_mₑ": 2.4, "effective_density_of_conduction_states_at_300_K_per_cm3": 9.2e+19, "conduction_bottom_at": "near k = (0.35, 0, 0.42)", "distance_to_the_next_conduction_band_eV": 1.43, "hole_mass_mₑ": 0.78, "hole_masses_by_direction_mₑ": {"at 18° from [101]": 0.35, "at 22° from [10−1]": 1.4, "along b": 3.3}, "hole_density_of_states_mass_mₑ": 1.1, "effective_density_of_valence_states_at_300_K_per_cm3": 3e+19, "valence_top_at": "zone-boundary point k = (0.5, 0, 0)", "distance_to_the_next_valence_band_eV": 0.3}, "structure": {"cell": {"a": 6.574, "b": 8.296, "c": 7.046, "beta": 91.79}, "sites": [["Na", "1a", 0, 0, 0], ["In", "1b", 0, 0.5, 0], ["Sn", "2l", 0.5, 0.2532, 0.5], ["Br", "2m", 0.2627, 0, 0.6491], ["Br", "2n", 0.2097, 0.5, 0.6818], ["Br", "4o", 0.2452, 0.2635, 0.1421]], "relaxed_in": "r²SCAN+rVV10", "starting_structure": "a calculated one from the Alexandria database"}, "ground_state": {"method": "r²SCAN+rVV10", "program": "dft", "energy_above_hull_meV_per_atom": 48, "magnetic_order": "none"}, "run_times": {"this_property": ["r²SCAN+rVV10 single point with band energies, 6 runs (12 atoms, 36 k-points): from 12 s (bands at 52 k-points) to 31 s (bands at 320 k-points) on 16 vCPUs (Intel Xeon), summing to 2.2 min.", "r²SCAN+rVV10 single point with band energies (12 atoms, 36 k-points, bands at 1 k-point): 19 s on 4 vCPUs (Intel Xeon).", "BoltzTraP2, band interpolation and Boltzmann transport (12 atoms, 3 bands, 735 irreducible k-points): 19 s on 4 vCPUs (Intel Xeon).", "Together these used 39 vCPU-minutes."]}}